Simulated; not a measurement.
{"material": "Cd on GaAs(110)", "family": "semiconductors under one contact", "design": {"semiconductor": "GaAs", "face": "(110)", "contact": "Cd"}, "name": "Cd on GaAs(110)", "semiconductor": "GaAs", "semiconductor_face": "(110)", "contact": "Cd", "contact_structure": "hcp", "contact_space_group": "P6_3/mmc", "spin": "none, so any magnetic order is left out", "terminating_element": null, "segregated_element": null, "method": "Periodic cells of alternating semiconductor and contact, each with two interfaces and its own orientation of the contact, which takes the strain. The learned potential PET-MAD chose each cell's endings and arrangement. Our DFT code then relaxed all but the semiconductor's middle in r²SCAN (PAW, 480 eV). A barrier joins r²SCAN's Fermi level to the bulk's HSE06 band edges through the electrostatic potential in that middle, with spin–orbit coupling in the valence edge. It and the interface energy are means of the cell's two interfaces. The interface energy is against the bulk semiconductor and the strained contact, whose strain energy is the learned potential's, at the chemical potentials given, which are in the middle of any range that is left free, and against the pure element for any added atoms. That with no reservoir has each cell at the potentials that favour it least, of those that the two crystals allow. A relaxation has settled once its forces are under 0.12 eV/Å and the next step promises under 0.03 eV, or once they are under 0.35 eV/Å and two steps have gained under 0.03 eV.", "check_against_measurements": {"summary": "The calculated electron barriers were compared with 84 published values, for cleanly laid metals and a few silicides on 16 semiconductors, and their difference between two semiconductors under one contact was 0.42 eV off (root mean square), or 0.38 eV without two partly finished cases. Diamond, SiC, GaN and ZnO were then set aside, as their barriers had been 0.6 to 1.2 eV off in separate checks of changing the contact, and on the other eleven it was 0.30 eV off, against 0.58 eV for predicting none, with barriers that were 0.16 eV too low on average, and nearly 0.4 eV on ZnS, ZnTe and CdTe. The difference between two contacts on one III–V crystal was worse than predicting none, and so was that between two nitrides or other such compounds on Si or Ge. On Ge, counting a later comparison, six of the seven contacts that were calculated under 0.35 eV measure 0.49 to 0.60. The ordered alloys, InAs, GaSb, AlSb, AlP, BP, BAs, BeTe, CdSe, the polar faces of CdS, compound contacts on any of these but Si and Ge, hole barriers, interface energies and the effect of changing the face are unchecked.", "properties": {"electron barrier": {"bar": "missed, with an error in a change of 0.42 eV, against a bar of 0.40 and 1.50 for predicting no change, once two partly finished cases are counted", "least_change_taken_as_resolved": "0.45 eV"}}, "failed": {"a barrier's change between two contacts on one III–V crystal": "an error in a change of 0.22 eV, against a bar of 0.40 and 0.17 for predicting no change", "a barrier's change between two nitrides or other such compounds on Si or Ge": "an error in a change of 0.36 eV, against a bar of 0.40 and 0.26 for predicting no change"}}, "notes": ["arsenic's chemical potential is against its layers as r²SCAN relaxed them, which lie much further apart than in grey arsenic", "every interface is clean and at 0 K; the search lets the outer 3 to 4 Å of each crystal mix, which for a reactive metal can take up most or all of the contact, as that may be only 11 Å thick", "the search is short and can miss the lowest arrangement, and the barriers have no image lowering or band bending", "the k-mesh is shifted to leave out the zone's centre, so states at a band's very edge aren't sampled; a negative barrier means that the Fermi level lies in the band, and its size is rough", "VASP supplied the band edges' small steps from the k-mesh to the true extrema, and the spin–orbit shift"], "caution": "Some of these results are doubtful; see the notes after them.", "electron_barrier_eV": 0.89, "hole_barrier_eV": 0.34, "hse06_band_gap_eV": 1.23, "interface_energy_J_per_m2": 0.65, "interface_energy_with_no_reservoir_J_per_m2": 0.74, "values_are": "means over the cells", "cells_without_a_result": 0, "barrier_standard_error_eV": 0.08, "barrier_standard_error_is": "from the 0.14 eV by which such a contact's cells usually scatter", "chemical_potentials_against_the_elements_eV": {"Ga": -0.45, "As": -0.45, "Cd": 0.0}, "cells": [{"contact_face": "(10-10)", "contact_strains_percent": [1.4, -1.9], "area_angstrom2": 68.2, "formula": "As43Cd42Ga39", "electron_barrier_eV": 1.01, "hole_barrier_eV": 0.21, "interface_energy_J_per_m2": 0.58, "rough_electron_barriers_at_the_semiconductors_upper_and_lower_faces_from_the_field_in_its_middle_eV": [1.17, 0.86], "k_mesh": [6, 2, 1], "largest_force_eV_per_angstrom": 0.055, "relaxation_settled": true, "thickest_mixed_layer_angstrom": 0.2, "contact_atoms": 42, "contact_atoms_over_3.6_angstrom_from_the_semiconductors": 25, "structure_from_the_learned_potential": {"lattice_angstrom": [[0.0, 5.671, 0.0], [-12.029, 0.0, 0.0], [-3.086, -0.104, 41.426]], "species": ["Cd", "Cd", "Cd", "Cd", "Cd", "Cd", "Cd", "Cd", "Cd", "As", "Cd", "Cd", "Ga", "Ga", "As", "Ga", "As", "As", "As", "As", "As", "Ga", "Ga", "Ga", "Ga", "Ga", "Ga", "As", "As", "As", "Ga", "As", "Ga", "As", "Ga", "As", "Ga", "As", "Ga", "As", "Ga", "As", "Ga", "As", "Ga", "As", "Ga", "As", "Ga", "As", "Ga", "As", "Ga", "As", "Ga", "As", "Ga", "As", "Ga", "As", "Ga", "As", "Ga", "As", "Ga", "As", "Ga", "As", "Ga", "As", "Ga", "As", "As", "As", "As", "Ga", "Ga", "Ga", "Ga", "Ga", "Ga", "As", "As", "As", "As", "As", "As", "Ga", "Ga", "Ga", "Cd", "Cd", "Cd", "As", "As", "As", "Cd", "Cd", "Cd", "Cd", "Cd", "Cd", "Cd", "Cd", "Cd", "Cd", "Cd", "Cd", "Cd", "Cd", "Cd", "Cd", "Cd", "Cd", "Cd", "Cd", "Cd", "Cd", "Cd", "Cd", "Cd", "Cd", "Cd", "Cd"], "cartesian_positions_angstrom": [[-3.397, 5.902, -16.775], [-0.546, 0.235, -16.784], [-9.736, 5.212, -16.499], [-6.224, 5.186, -16.478], [-3.65, 3.497, -15.227], [-0.332, 3.513, -15.213], [-9.491, 2.363, -14.913], [-6.502, 2.351, -14.918], [-8.006, 5.539, -14.229], [-1.991, 1.706, -14.051], [-4.531, 0.533, -13.85], [-11.474, 0.544, -13.854], [-5.954, 2.774, -12.131], [-10.078, 2.776, -12.125], [-8.014, 4.162, -12.044], [-2.001, 2.965, -11.958], [-4.05, 4.331, -12.031], [-11.98, 4.334, -12.035], [-6.029, 1.407, -10.07], [-10.004, 1.407, -10.067], [-2.002, 1.442, -10.016], [-8.017, 5.628, -10.048], [-4.021, 5.688, -9.994], [-12.013, 5.689, -9.996], [-6.022, 2.827, -8.042], [-10.014, 2.828, -8.041], [-2.003, 2.839, -8.012], [-8.018, 4.252, -8.019], [-4.013, 4.248, -8.01], [-12.022, 4.248, -8.011], [0.0, 0.0, -6.015], [-2.005, 1.418, -6.015], [-8.019, 0.0, -6.015], [-10.024, 1.418, -6.015], [-4.01, 0.0, -6.015], [-6.015, 1.418, -6.015], [-10.024, 2.835, -4.01], [0.0, 4.253, -4.01], [-6.015, 2.835, -4.01], [-8.019, 4.253, -4.01], [-2.005, 2.835, -4.01], [-4.01, 4.253, -4.01], [-8.019, 0.0, -2.005], [-10.024, 1.418, -2.005], [-4.01, 0.0, -2.005], [-6.015, 1.418, -2.005], [0.0, 0.0, -2.005], [-2.005, 1.418, -2.005], [-6.015, 2.835, 0.0], [-8.019, 4.253, 0.0], [-2.005, 2.835, 0.0], [-4.01, 4.253, 0.0], [-10.024, 2.835, 0.0], [-12.029, 4.253, 0.0], [-4.01, 0.0, 2.005], [-6.015, 1.418, 2.005], [0.0, 0.0, 2.005], [-2.005, 1.418, 2.005], [-8.019, 0.0, 2.005], [-10.024, 1.418, 2.005], [-2.005, 2.835, 4.01], [-4.01, 4.253, 4.01], [-10.024, 2.835, 4.01], [-12.029, 4.253, 4.01], [-6.015, 2.835, 4.01], [-8.019, 4.253, 4.01], [0.0, 0.0, 6.015], [-2.005, 1.418, 6.015], [-8.019, 0.0, 6.015], [-10.024, 1.418, 6.015], [-4.01, 0.0, 6.015], [-6.015, 1.418, 6.015], [-8.022, 4.254, 8.011], [-12.03, 4.256, 8.018], [-4.01, 4.254, 8.014], [-6.018, 2.836, 8.031], [-2.005, 2.838, 8.03], [-10.026, 2.834, 8.034], [-4.015, 5.68, 10.02], [-12.03, 5.676, 10.03], [-8.026, 5.648, 10.033], [-6.021, 1.405, 10.027], [-2.007, 1.416, 10.032], [-10.028, 1.408, 10.035], [-8.024, 4.202, 12.0], [-4.01, 4.291, 12.021], [-0.007, 4.293, 12.037], [-2.006, 2.914, 11.975], [-5.987, 2.855, 12.006], [-10.062, 2.85, 12.026], [-8.032, 5.807, 13.995], [-0.115, 5.652, 14.26], [-3.911, 5.66, 14.232], [-5.95, 1.702, 14.18], [-10.114, 1.686, 14.193], [-2.013, 1.901, 14.236], [-3.788, 3.017, 15.881], [-0.367, 3.012, 16.002], [-9.519, 3.303, 16.15], [-6.694, 3.337, 16.08], [-2.059, 5.464, 16.854], [-11.149, 5.609, 17.076], [-5.01, 5.603, 17.007], [-8.105, 5.768, 16.98], [-11.132, 2.502, 18.673], [-2.066, 2.597, 18.501], [-5.035, 2.58, 18.572], [-8.086, 2.499, 18.662], [-0.505, 5.315, 19.673], [-3.461, 5.504, 19.542], [-6.578, 5.371, 19.509], [-9.592, 5.237, 19.6], [-0.535, 2.478, 21.252], [-3.501, 2.633, 21.137], [-6.559, 2.569, 21.152], [-9.613, 2.436, 21.239], [-2.007, 5.324, 22.17], [-5.059, 5.427, 22.023], [-8.094, 5.304, 22.141], [-11.045, 5.462, 22.419], [-2.006, 2.463, 23.78], [-5.05, 2.739, 23.667], [-8.109, 2.444, 23.748], [-11.069, 2.644, 23.943]]}, "structure_relaxed_in_r2scan": {"lattice_angstrom": [[0.0, 5.671, 0.0], [-12.029, 0.0, 0.0], [-3.062, 0.192, 41.835]], "species": ["Cd", "Cd", "Cd", "Cd", "Cd", "Cd", "Cd", "Cd", "Cd", "As", "Cd", "Cd", "Ga", "Ga", "As", "Ga", "As", "As", "As", "As", "As", "Ga", "Ga", "Ga", "Ga", "Ga", "Ga", "As", "As", "As", "Ga", "As", "Ga", "As", "Ga", "As", "Ga", "As", "Ga", "As", "Ga", "As", "Ga", "As", "Ga", "As", "Ga", "As", "Ga", "As", "Ga", "As", "Ga", "As", "Ga", "As", "Ga", "As", "Ga", "As", "Ga", "As", "Ga", "As", "Ga", "As", "Ga", "As", "Ga", "As", "Ga", "As", "As", "As", "As", "Ga", "Ga", "Ga", "Ga", "Ga", "Ga", "As", "As", "As", "As", "As", "As", "Ga", "Ga", "Ga", "Cd", "Cd", "Cd", "As", "As", "As", "Cd", "Cd", "Cd", "Cd", "Cd", "Cd", "Cd", "Cd", "Cd", "Cd", "Cd", "Cd", "Cd", "Cd", "Cd", "Cd", "Cd", "Cd", "Cd", "Cd", "Cd", "Cd", "Cd", "Cd", "Cd", "Cd", "Cd", "Cd"], "cartesian_positions_angstrom": [[-3.424, 5.558, -16.962], [-0.575, -0.092, -16.959], [-9.728, 5.052, -16.549], [-6.35, 5.124, -16.55], [-3.586, 3.24, -15.308], [-0.33, 3.183, -15.339], [-9.51, 2.312, -14.835], [-6.467, 2.314, -14.81], [-7.963, 5.537, -14.227], [-1.988, 1.598, -13.918], [-4.392, 0.262, -14.109], [-11.582, 0.315, -14.078], [-5.994, 2.853, -12.082], [-10.046, 2.875, -12.032], [-8.019, 4.254, -11.985], [-1.998, 2.996, -11.959], [-4.054, 4.351, -12.007], [-11.983, 4.366, -12.016], [-6.025, 1.436, -10.057], [-10.016, 1.431, -10.04], [-2.005, 1.484, -10.005], [-8.02, 5.682, -9.995], [-4.015, 5.721, -9.992], [-12.028, 5.723, -9.987], [-6.014, 2.849, -8.028], [-10.023, 2.856, -8.019], [-2.006, 2.855, -7.991], [-8.018, 4.261, -8.009], [-4.009, 4.27, -8.017], [-12.03, 4.268, -8.015], [0.0, 0.0, -6.015], [-2.005, 1.418, -6.015], [-8.019, 0.0, -6.015], [-10.024, 1.418, -6.015], [-4.01, 0.0, -6.015], [-6.015, 1.418, -6.015], [-10.024, 2.835, -4.01], [0.0, 4.253, -4.01], [-6.015, 2.835, -4.01], [-8.019, 4.253, -4.01], [-2.005, 2.835, -4.01], [-4.01, 4.253, -4.01], [-8.019, 0.0, -2.005], [-10.024, 1.418, -2.005], [-4.01, 0.0, -2.005], [-6.015, 1.418, -2.005], [0.0, 0.0, -2.005], [-2.005, 1.418, -2.005], [-6.015, 2.835, 0.0], [-8.019, 4.253, 0.0], [-2.005, 2.835, 0.0], [-4.01, 4.253, 0.0], [-10.024, 2.835, 0.0], [-12.029, 4.253, 0.0], [-4.01, 0.0, 2.005], [-6.015, 1.418, 2.005], [0.0, 0.0, 2.005], [-2.005, 1.418, 2.005], [-8.019, 0.0, 2.005], [-10.024, 1.418, 2.005], [-2.005, 2.835, 4.01], [-4.01, 4.253, 4.01], [-10.024, 2.835, 4.01], [-12.029, 4.253, 4.01], [-6.015, 2.835, 4.01], [-8.019, 4.253, 4.01], [0.0, 0.0, 6.015], [-2.005, 1.418, 6.015], [-8.019, 0.0, 6.015], [-10.024, 1.418, 6.015], [-4.01, 0.0, 6.015], [-6.015, 1.418, 6.015], [-8.017, 4.251, 8.003], [-12.022, 4.246, 8.005], [-4.007, 4.243, 8.002], [-6.017, 2.836, 8.019], [-1.999, 2.84, 8.013], [-10.016, 2.833, 8.022], [-4.005, 5.685, 9.98], [-12.014, 5.679, 9.992], [-8.015, 5.652, 10.015], [-6.009, 1.4, 10.01], [-1.995, 1.403, 9.999], [-10.016, 1.404, 10.017], [-8.008, 4.164, 11.949], [-3.988, 4.268, 11.952], [0.007, 4.265, 11.97], [-1.987, 2.9, 11.928], [-5.965, 2.841, 11.991], [-10.048, 2.826, 12.018], [-7.991, 5.731, 13.968], [-0.12, 5.668, 14.15], [-3.864, 5.659, 14.134], [-5.926, 1.656, 14.136], [-10.069, 1.616, 14.145], [-2.0, 1.913, 14.178], [-3.79, 3.027, 15.819], [-0.369, 3.018, 15.965], [-9.536, 3.258, 16.112], [-6.731, 3.236, 16.07], [-2.07, 5.46, 16.821], [-11.142, 5.608, 16.997], [-5.061, 5.594, 16.885], [-8.121, 5.698, 16.943], [-11.122, 2.568, 18.73], [-2.079, 2.557, 18.527], [-5.056, 2.571, 18.58], [-8.095, 2.503, 18.687], [-0.558, 5.365, 19.697], [-3.506, 5.516, 19.555], [-6.578, 5.44, 19.518], [-9.586, 5.39, 19.655], [-0.543, 2.479, 21.409], [-3.531, 2.653, 21.275], [-6.585, 2.631, 21.278], [-9.602, 2.582, 21.419], [-2.036, 5.332, 22.316], [-5.098, 5.331, 22.125], [-8.105, 5.367, 22.34], [-11.077, 5.434, 22.598], [-1.973, 2.481, 24.002], [-5.054, 2.663, 23.908], [-8.119, 2.495, 24.051], [-11.061, 2.714, 24.285]]}}, {"contact_face": "(0001)", "contact_strains_percent": [4.1, -4.4], "area_angstrom2": 91.0, "formula": "As52Cd63Ga50", "electron_barrier_eV": 0.89, "hole_barrier_eV": 0.33, "interface_energy_J_per_m2": 0.68, "rough_electron_barriers_at_the_semiconductors_upper_and_lower_faces_from_the_field_in_its_middle_eV": [0.98, 0.8], "k_mesh": [6, 2, 1], "largest_force_eV_per_angstrom": 0.052, "relaxation_settled": true, "thickest_mixed_layer_angstrom": 0.1, "contact_atoms": 63, "contact_atoms_over_3.6_angstrom_from_the_semiconductors": 46, "structure_from_the_learned_potential": {"lattice_angstrom": [[0.0, 5.671, 0.0], [-16.039, 0.0, 0.0], [-5.005, -1.628, 41.731]], "species": ["Cd", "Cd", "Cd", "Cd", "Cd", "Cd", "Cd", "Cd", "Cd", "Cd", "Cd", "Cd", "Cd", "Cd", "Cd", "Cd", "Cd", "Cd", "Cd", "Cd", "Ga", "Ga", "Ga", "Ga", "As", "As", "As", "As", "As", "As", "As", "As", "Ga", "Ga", "Ga", "Ga", "Ga", "Ga", "Ga", "Ga", "As", "As", "As", "As", "Ga", "As", "Ga", "As", "Ga", "As", "Ga", "As", "Ga", "As", "Ga", "As", "Ga", "As", "Ga", "As", "Ga", "As", "Ga", "As", "Ga", "As", "Ga", "As", "Ga", "As", "Ga", "As", "Ga", "As", "Ga", "As", "Ga", "As", "Ga", "As", "Ga", "As", "Ga", "As", "Ga", "As", "Ga", "As", "Ga", "As", "Ga", "As", "Ga", "As", "Ga", "As", "Ga", "As", "Ga", "As", "As", "As", "As", "As", "Ga", "Ga", "Ga", "Ga", "Ga", "Ga", "Ga", "Ga", "As", "As", "As", "As", "Ga", "As", "As", "Ga", "As", "As", "Cd", "Cd", "Cd", "Cd", "Cd", "Cd", "Cd", "Cd", "Cd", "Cd", "Cd", "Cd", "Cd", "Cd", "Cd", "Cd", "Cd", "Cd", "Cd", "Cd", "Cd", "Cd", "Cd", "Cd", "Cd", "Cd", "Cd", "Cd", "Cd", "Cd", "Cd", "Cd", "Cd", "Cd", "Cd", "Cd", "Cd", "Cd", "Cd", "Cd", "Cd", "Cd", "Cd"], "cartesian_positions_angstrom": [[-10.655, 2.775, -17.378], [-5.245, 2.846, -17.348], [-13.269, 1.488, -17.342], [-2.681, 1.516, -17.236], [-16.026, 0.24, -17.166], [-15.95, 3.088, -17.145], [-7.942, 1.236, -16.905], [-7.968, 4.053, -16.726], [-5.29, 5.566, -16.309], [-10.705, 5.542, -16.27], [-2.666, 4.336, -16.21], [-13.326, 4.343, -16.223], [-14.526, 2.066, -14.655], [-1.431, 2.106, -14.624], [-9.93, 2.305, -14.631], [-6.15, 2.149, -14.597], [-0.004, 5.14, -14.406], [-8.187, 5.634, -14.163], [-3.682, 0.571, -13.824], [-12.291, 0.568, -13.805], [-5.98, 2.912, -12.075], [-2.078, 2.777, -12.041], [-13.95, 2.782, -12.059], [-10.047, 2.907, -12.052], [-3.98, 4.327, -12.033], [-16.033, 4.13, -12.019], [-12.044, 4.326, -12.016], [-8.014, 4.289, -11.969], [-5.99, 1.444, -10.078], [-10.043, 1.437, -10.066], [-2.009, 1.381, -10.034], [-14.025, 1.387, -10.042], [0.004, 5.64, -10.057], [-8.015, 5.728, -10.003], [-4.011, 5.646, -9.987], [-12.029, 5.649, -9.976], [-1.995, 2.827, -8.03], [-6.015, 2.834, -8.034], [-14.043, 2.825, -8.031], [-10.017, 2.838, -8.031], [-8.015, 4.27, -8.022], [0.001, 4.254, -8.026], [-4.008, 4.239, -7.997], [-12.029, 4.237, -7.993], [-12.029, 0.0, -6.015], [-14.034, 1.418, -6.015], [-8.019, 0.0, -6.015], [-10.024, 1.418, -6.015], [-4.01, 0.0, -6.015], [-6.015, 1.418, -6.015], [0.0, 0.0, -6.015], [-2.005, 1.418, -6.015], [-10.024, 2.835, -4.01], [-12.029, 4.253, -4.01], [-6.015, 2.835, -4.01], [-8.019, 4.253, -4.01], [-2.005, 2.835, -4.01], [-4.01, 4.253, -4.01], [-14.034, 2.835, -4.01], [0.0, 4.253, -4.01], [-8.019, 0.0, -2.005], [-10.024, 1.418, -2.005], [-4.01, 0.0, -2.005], [-6.015, 1.418, -2.005], [0.0, 0.0, -2.005], [-2.005, 1.418, -2.005], [-12.029, 0.0, -2.005], [-14.034, 1.418, -2.005], [-6.015, 2.835, 0.0], [-8.019, 4.253, 0.0], [-2.005, 2.835, 0.0], [-4.01, 4.253, 0.0], [-14.034, 2.835, 0.0], [0.0, 4.253, 0.0], [-10.024, 2.835, 0.0], [-12.029, 4.253, 0.0], [-4.01, 0.0, 2.005], [-6.015, 1.418, 2.005], [0.0, 0.0, 2.005], [-2.005, 1.418, 2.005], [-12.029, 0.0, 2.005], [-14.034, 1.418, 2.005], [-8.019, 0.0, 2.005], [-10.024, 1.418, 2.005], [-2.005, 2.835, 4.01], [-4.01, 4.253, 4.01], [-14.034, 2.835, 4.01], [0.0, 4.253, 4.01], [-10.024, 2.835, 4.01], [-12.029, 4.253, 4.01], [-6.015, 2.835, 4.01], [-8.019, 4.253, 4.01], [0.0, 0.0, 6.015], [-2.005, 1.418, 6.015], [-12.029, 0.0, 6.015], [-14.034, 1.418, 6.015], [-8.019, 0.0, 6.015], [-10.024, 1.418, 6.015], [-4.01, 0.0, 6.015], [-6.015, 1.418, 6.015], [-16.039, 4.242, 8.005], [-4.019, 4.271, 8.009], [-8.019, 4.266, 8.043], [-12.028, 4.234, 8.042], [-2.015, 2.862, 7.99], [-6.018, 2.86, 8.001], [-10.017, 2.821, 8.046], [-14.036, 2.809, 8.047], [-0.01, 5.655, 10.0], [-4.027, 5.692, 10.01], [-7.997, 5.705, 10.048], [-12.042, 5.673, 10.038], [-2.013, 1.443, 9.972], [-6.011, 1.493, 10.025], [-14.045, 1.4, 10.057], [-10.027, 1.412, 10.065], [-2.073, 2.882, 11.976], [-4.015, 4.366, 12.112], [-0.153, 4.402, 12.127], [-5.977, 2.89, 12.095], [-7.853, 4.528, 12.246], [-12.043, 4.532, 12.256], [-9.938, 2.829, 12.281], [-14.11, 2.825, 12.274], [-10.056, 5.887, 13.511], [-0.532, 0.932, 13.538], [-3.411, 0.921, 13.588], [-6.471, 0.769, 13.653], [-13.582, 6.051, 13.803], [-9.703, 2.454, 15.274], [-14.96, 2.512, 15.428], [-7.086, 3.978, 15.623], [-12.327, 3.869, 15.866], [-1.669, 3.976, 15.987], [-4.464, 5.328, 16.14], [-4.418, 2.528, 15.93], [-9.693, 5.125, 16.467], [-1.603, 1.137, 16.298], [-14.985, 5.21, 16.452], [-12.243, 1.065, 16.427], [-7.236, 1.19, 16.48], [-5.169, 3.971, 19.046], [-5.164, 1.152, 18.795], [-7.856, 5.387, 19.046], [-10.513, 3.972, 19.278], [-7.836, 2.596, 19.148], [-10.491, 1.173, 18.907], [-13.166, 5.381, 19.152], [-15.835, 3.945, 19.24], [-13.201, 2.585, 18.881], [-15.849, 1.143, 18.912], [-2.486, 5.386, 18.962], [-2.484, 2.584, 18.826], [-3.312, 4.041, 21.939], [-3.345, 1.24, 21.537], [-5.982, 5.465, 21.716], [-8.752, 3.948, 22.256], [-6.052, 2.629, 22.068], [-8.672, 1.139, 21.74], [-11.401, 5.435, 21.877], [-14.106, 4.005, 22.422], [-11.43, 2.622, 21.983], [-14.016, 1.212, 21.684], [-0.625, 5.468, 21.76], [-0.734, 2.649, 22.053]]}, "structure_relaxed_in_r2scan": {"lattice_angstrom": [[0.0, 5.671, 0.0], [-16.039, 0.0, 0.0], [-4.814, -1.922, 42.429]], "species": ["Cd", "Cd", "Cd", "Cd", "Cd", "Cd", "Cd", "Cd", "Cd", "Cd", "Cd", "Cd", "Cd", "Cd", "Cd", "Cd", "Cd", "Cd", "Cd", "Cd", "Ga", "Ga", "Ga", "Ga", "As", "As", "As", "As", "As", "As", "As", "As", "Ga", "Ga", "Ga", "Ga", "Ga", "Ga", "Ga", "Ga", "As", "As", "As", "As", "Ga", "As", "Ga", "As", "Ga", "As", "Ga", "As", "Ga", "As", "Ga", "As", "Ga", "As", "Ga", "As", "Ga", "As", "Ga", "As", "Ga", "As", "Ga", "As", "Ga", "As", "Ga", "As", "Ga", "As", "Ga", "As", "Ga", "As", "Ga", "As", "Ga", "As", "Ga", "As", "Ga", "As", "Ga", "As", "Ga", "As", "Ga", "As", "Ga", "As", "Ga", "As", "Ga", "As", "Ga", "As", "As", "As", "As", "As", "Ga", "Ga", "Ga", "Ga", "Ga", "Ga", "Ga", "Ga", "As", "As", "As", "As", "Ga", "As", "As", "Ga", "As", "As", "Cd", "Cd", "Cd", "Cd", "Cd", "Cd", "Cd", "Cd", "Cd", "Cd", "Cd", "Cd", "Cd", "Cd", "Cd", "Cd", "Cd", "Cd", "Cd", "Cd", "Cd", "Cd", "Cd", "Cd", "Cd", "Cd", "Cd", "Cd", "Cd", "Cd", "Cd", "Cd", "Cd", "Cd", "Cd", "Cd", "Cd", "Cd", "Cd", "Cd", "Cd", "Cd", "Cd"], "cartesian_positions_angstrom": [[-10.766, 2.913, -17.593], [-5.223, 2.95, -17.315], [-13.303, 1.522, -17.513], [-2.621, 1.576, -17.488], [-15.971, 0.254, -17.393], [-16.006, 3.114, -17.112], [-7.821, 1.285, -16.84], [-7.974, 4.115, -16.922], [-5.088, 5.766, -16.553], [-10.725, 5.692, -16.632], [-2.607, 4.372, -16.166], [-13.3, 4.339, -16.165], [-14.38, 1.935, -14.588], [-1.358, 2.108, -14.574], [-9.679, 2.436, -14.64], [-6.409, 1.528, -14.282], [0.01, 5.118, -14.441], [-8.836, 5.358, -14.236], [-3.652, 0.537, -13.868], [-11.924, 0.511, -13.937], [-5.998, 2.866, -12.055], [-2.084, 2.795, -12.004], [-13.965, 2.822, -12.033], [-10.044, 2.921, -11.97], [-4.01, 4.307, -12.043], [-16.046, 4.151, -12.0], [-12.039, 4.339, -12.013], [-8.007, 4.297, -11.964], [-6.0, 1.449, -10.028], [-10.046, 1.417, -10.03], [-2.025, 1.375, -10.017], [-14.026, 1.395, -10.034], [-0.001, 5.658, -10.041], [-8.012, 5.723, -9.991], [-4.033, 5.639, -9.996], [-12.034, 5.65, -9.97], [-2.002, 2.832, -8.023], [-6.015, 2.843, -8.011], [-14.047, 2.831, -8.024], [-10.018, 2.844, -8.019], [-8.018, 4.264, -8.017], [-0.003, 4.252, -8.026], [-4.011, 4.241, -8.0], [-12.034, 4.234, -7.993], [-12.029, 0.0, -6.015], [-14.034, 1.418, -6.015], [-8.019, 0.0, -6.015], [-10.024, 1.418, -6.015], [-4.01, 0.0, -6.015], [-6.015, 1.418, -6.015], [0.0, 0.0, -6.015], [-2.005, 1.418, -6.015], [-10.024, 2.835, -4.01], [-12.029, 4.253, -4.01], [-6.015, 2.835, -4.01], [-8.019, 4.253, -4.01], [-2.005, 2.835, -4.01], [-4.01, 4.253, -4.01], [-14.034, 2.835, -4.01], [0.0, 4.253, -4.01], [-8.019, 0.0, -2.005], [-10.024, 1.418, -2.005], [-4.01, 0.0, -2.005], [-6.015, 1.418, -2.005], [0.0, 0.0, -2.005], [-2.005, 1.418, -2.005], [-12.029, 0.0, -2.005], [-14.034, 1.418, -2.005], [-6.015, 2.835, 0.0], [-8.019, 4.253, 0.0], [-2.005, 2.835, 0.0], [-4.01, 4.253, 0.0], [-14.034, 2.835, 0.0], [0.0, 4.253, 0.0], [-10.024, 2.835, 0.0], [-12.029, 4.253, 0.0], [-4.01, 0.0, 2.005], [-6.015, 1.418, 2.005], [0.0, 0.0, 2.005], [-2.005, 1.418, 2.005], [-12.029, 0.0, 2.005], [-14.034, 1.418, 2.005], [-8.019, 0.0, 2.005], [-10.024, 1.418, 2.005], [-2.005, 2.835, 4.01], [-4.01, 4.253, 4.01], [-14.034, 2.835, 4.01], [0.0, 4.253, 4.01], [-10.024, 2.835, 4.01], [-12.029, 4.253, 4.01], [-6.015, 2.835, 4.01], [-8.019, 4.253, 4.01], [0.0, 0.0, 6.015], [-2.005, 1.418, 6.015], [-12.029, 0.0, 6.015], [-14.034, 1.418, 6.015], [-8.019, 0.0, 6.015], [-10.024, 1.418, 6.015], [-4.01, 0.0, 6.015], [-6.015, 1.418, 6.015], [-16.04, 4.241, 7.997], [-4.014, 4.266, 7.991], [-8.024, 4.269, 8.036], [-12.027, 4.242, 8.036], [-2.013, 2.864, 7.976], [-6.019, 2.875, 7.975], [-10.021, 2.832, 8.031], [-14.034, 2.827, 8.023], [-0.02, 5.655, 9.991], [-4.019, 5.683, 9.984], [-7.98, 5.721, 10.029], [-12.049, 5.68, 10.034], [-2.012, 1.446, 9.946], [-5.994, 1.496, 9.972], [-14.052, 1.394, 9.993], [-10.025, 1.421, 10.038], [-2.059, 2.895, 11.942], [-4.011, 4.351, 12.058], [-0.16, 4.428, 12.118], [-5.965, 2.863, 12.052], [-7.81, 4.536, 12.216], [-12.096, 4.544, 12.249], [-9.94, 2.894, 12.237], [-14.157, 2.811, 12.198], [-10.037, 5.936, 13.334], [-0.545, 1.013, 13.48], [-3.423, 0.882, 13.545], [-6.464, 0.788, 13.63], [-13.68, 6.064, 13.748], [-9.836, 2.398, 15.268], [-15.018, 2.519, 15.449], [-7.24, 3.957, 15.449], [-12.39, 3.899, 15.698], [-1.734, 3.929, 16.0], [-4.574, 5.284, 16.066], [-4.6, 2.489, 15.735], [-9.778, 5.164, 16.396], [-1.73, 1.1, 16.219], [-15.055, 5.262, 16.504], [-12.369, 1.094, 16.467], [-7.34, 1.187, 16.461], [-5.166, 3.945, 19.068], [-5.221, 1.114, 18.695], [-7.872, 5.367, 19.072], [-10.468, 3.964, 19.554], [-7.806, 2.543, 19.415], [-10.45, 1.176, 18.805], [-13.11, 5.393, 19.301], [-15.851, 3.938, 19.306], [-13.128, 2.568, 19.128], [-15.799, 1.102, 19.126], [-2.516, 5.365, 19.051], [-2.481, 2.54, 18.801], [-3.259, 4.006, 22.328], [-3.33, 1.204, 21.623], [-5.968, 5.403, 21.763], [-8.64, 3.97, 22.473], [-5.887, 2.533, 22.609], [-8.606, 1.144, 22.221], [-11.393, 5.347, 22.074], [-13.979, 3.928, 23.04], [-11.31, 2.526, 22.614], [-13.937, 1.12, 21.988], [-0.603, 5.377, 22.141], [-0.571, 2.557, 22.132]]}}, {"contact_face": "(10-10)", "contact_strains_percent": [4.1, -4.4], "area_angstrom2": 68.2, "formula": "As39Cd38Ga39", "electron_barrier_eV": 0.76, "hole_barrier_eV": 0.47, "interface_energy_J_per_m2": 0.69, "k_mesh": [6, 2, 1], "largest_force_eV_per_angstrom": 0.042, "relaxation_settled": true, "thickest_mixed_layer_angstrom": 0.0, "contact_atoms": 38, "contact_atoms_over_3.6_angstrom_from_the_semiconductors": 24, "structure_from_the_learned_potential": {"lattice_angstrom": [[0.0, 5.671, 0.0], [-12.029, 0.0, 0.0], [-0.899, -1.453, 38.957]], "species": ["Cd", "Cd", "Cd", "Cd", "Cd", "Cd", "Cd", "Cd", "Cd", "Cd", "Cd", "Ga", "Ga", "Ga", "As", "As", "As", "As", "As", "As", "Ga", "Ga", "Ga", "Ga", "Ga", "Ga", "As", "As", "As", "Ga", "As", "Ga", "As", "Ga", "As", "Ga", "As", "Ga", "As", "Ga", "As", "Ga", "As", "Ga", "As", "Ga", "As", "Ga", "As", "Ga", "As", "Ga", "As", "Ga", "As", "Ga", "As", "Ga", "As", "Ga", "As", "Ga", "As", "Ga", "As", "Ga", "As", "Ga", "As", "Ga", "As", "As", "As", "As", "Ga", "Ga", "Ga", "Ga", "Ga", "Ga", "As", "As", "As", "As", "As", "As", "Ga", "Ga", "Ga", "Cd", "Cd", "Cd", "Cd", "Cd", "Cd", "Cd", "Cd", "Cd", "Cd", "Cd", "Cd", "Cd", "Cd", "Cd", "Cd", "Cd", "Cd", "Cd", "Cd", "Cd", "Cd", "Cd", "Cd", "Cd", "Cd", "Cd"], "cartesian_positions_angstrom": [[-11.446, 1.942, -16.597], [-4.392, 1.571, -16.505], [-5.023, 4.416, -16.266], [-10.478, 4.786, -16.401], [-1.246, 4.497, -14.9], [-9.376, 2.488, -14.699], [-6.469, 2.32, -14.642], [-1.921, 1.681, -14.648], [-8.055, 5.379, -14.395], [-4.468, 0.472, -13.785], [-11.228, 0.636, -13.713], [-2.012, 2.888, -12.196], [-10.06, 2.787, -12.009], [-5.973, 2.782, -12.029], [-8.015, 4.208, -12.033], [-4.034, 4.287, -12.023], [-11.982, 4.317, -12.045], [-2.002, 1.46, -10.119], [-6.005, 1.386, -10.026], [-10.028, 1.396, -10.006], [-8.02, 5.653, -10.029], [-3.983, 5.661, -10.006], [-0.023, 5.679, -10.004], [-2.002, 2.818, -8.046], [-6.011, 2.833, -8.027], [-10.023, 2.844, -8.015], [-8.016, 4.252, -8.017], [-0.01, 4.252, -8.014], [-3.996, 4.25, -8.01], [0.0, 0.0, -6.015], [-2.005, 1.418, -6.015], [-8.019, 0.0, -6.015], [-10.024, 1.418, -6.015], [-4.01, 0.0, -6.015], [-6.015, 1.418, -6.015], [-10.024, 2.835, -4.01], [0.0, 4.253, -4.01], [-6.015, 2.835, -4.01], [-8.019, 4.253, -4.01], [-2.005, 2.835, -4.01], [-4.01, 4.253, -4.01], [-8.019, 0.0, -2.005], [-10.024, 1.418, -2.005], [-4.01, 0.0, -2.005], [-6.015, 1.418, -2.005], [0.0, 0.0, -2.005], [-2.005, 1.418, -2.005], [-6.015, 2.835, 0.0], [-8.019, 4.253, 0.0], [-2.005, 2.835, 0.0], [-4.01, 4.253, 0.0], [-10.024, 2.835, 0.0], [-12.029, 4.253, 0.0], [-4.01, 0.0, 2.005], [-6.015, 1.418, 2.005], [0.0, 0.0, 2.005], [-2.005, 1.418, 2.005], [-8.019, 0.0, 2.005], [-10.024, 1.418, 2.005], [-2.005, 2.835, 4.01], [-4.01, 4.253, 4.01], [-10.024, 2.835, 4.01], [-12.029, 4.253, 4.01], [-6.015, 2.835, 4.01], [-8.019, 4.253, 4.01], [0.0, 0.0, 6.015], [-2.005, 1.418, 6.015], [-8.019, 0.0, 6.015], [-10.024, 1.418, 6.015], [-4.01, 0.0, 6.015], [-6.015, 1.418, 6.015], [-8.012, 4.251, 8.016], [-4.022, 4.255, 8.02], [-12.028, 4.248, 8.014], [-2.007, 2.847, 8.009], [-10.023, 2.83, 8.028], [-6.017, 2.822, 8.041], [-4.035, 5.684, 10.011], [-7.998, 5.661, 10.015], [-0.013, 5.652, 10.02], [-2.011, 1.404, 10.0], [-10.023, 1.379, 10.03], [-6.018, 1.459, 10.112], [-8.051, 4.288, 12.034], [-3.973, 4.299, 12.052], [-0.01, 4.229, 12.036], [-10.006, 2.804, 12.005], [-2.033, 2.779, 12.017], [-6.052, 2.863, 12.193], [-3.07, 0.625, 13.644], [-8.566, 0.368, 13.889], [-11.87, 5.4, 14.409], [-5.958, 1.553, 14.556], [-10.348, 2.442, 14.656], [-1.207, 2.444, 14.7], [-5.092, 4.38, 14.831], [-2.357, 4.729, 16.239], [-8.945, 4.415, 16.46], [-8.492, 1.567, 16.639], [-3.48, 1.858, 16.411], [-11.81, 3.338, 17.19], [-6.065, 3.09, 17.304], [-11.558, 0.519, 17.171], [-5.902, 0.21, 17.292], [-8.777, 3.154, 19.24], [-2.797, 3.237, 18.915], [-8.889, 0.31, 19.246], [-2.582, 0.394, 18.853], [-11.837, 1.887, 19.802], [-5.694, 1.633, 19.908], [-11.692, 4.695, 19.865], [-5.795, 4.458, 19.9], [-8.764, 1.849, 21.843], [-2.972, 1.779, 21.546], [-8.421, 4.708, 21.849], [-2.712, 4.578, 21.501]]}, "structure_relaxed_in_r2scan": {"lattice_angstrom": [[0.0, 5.671, 0.0], [-12.029, 0.0, 0.0], [-0.888, -1.534, 39.304]], "species": ["Cd", "Cd", "Cd", "Cd", "Cd", "Cd", "Cd", "Cd", "Cd", "Cd", "Cd", "Ga", "Ga", "Ga", "As", "As", "As", "As", "As", "As", "Ga", "Ga", "Ga", "Ga", "Ga", "Ga", "As", "As", "As", "Ga", "As", "Ga", "As", "Ga", "As", "Ga", "As", "Ga", "As", "Ga", "As", "Ga", "As", "Ga", "As", "Ga", "As", "Ga", "As", "Ga", "As", "Ga", "As", "Ga", "As", "Ga", "As", "Ga", "As", "Ga", "As", "Ga", "As", "Ga", "As", "Ga", "As", "Ga", "As", "Ga", "As", "As", "As", "As", "Ga", "Ga", "Ga", "Ga", "Ga", "Ga", "As", "As", "As", "As", "As", "As", "Ga", "Ga", "Ga", "Cd", "Cd", "Cd", "Cd", "Cd", "Cd", "Cd", "Cd", "Cd", "Cd", "Cd", "Cd", "Cd", "Cd", "Cd", "Cd", "Cd", "Cd", "Cd", "Cd", "Cd", "Cd", "Cd", "Cd", "Cd", "Cd", "Cd"], "cartesian_positions_angstrom": [[-11.483, 1.968, -16.58], [-4.384, 1.594, -16.602], [-5.126, 4.405, -16.39], [-10.573, 4.767, -16.402], [-1.56, 4.584, -14.89], [-9.384, 2.487, -14.678], [-6.422, 2.276, -14.634], [-1.9, 1.739, -14.655], [-7.98, 5.357, -14.412], [-4.405, 0.256, -13.975], [-11.145, 0.47, -13.779], [-1.992, 2.979, -12.178], [-10.04, 2.765, -11.999], [-6.015, 2.785, -12.018], [-8.025, 4.223, -12.0], [-4.067, 4.285, -11.981], [-11.934, 4.325, -11.994], [-1.989, 1.47, -10.135], [-6.01, 1.389, -10.013], [-10.019, 1.392, -9.982], [-8.018, 5.646, -9.999], [-3.983, 5.683, -9.994], [-0.009, 5.681, -9.974], [-2.002, 2.821, -8.051], [-6.003, 2.838, -8.024], [-10.019, 2.849, -8.008], [-8.01, 4.242, -8.001], [-0.009, 4.246, -8.0], [-3.992, 4.253, -8.008], [0.0, 0.0, -6.015], [-2.005, 1.418, -6.015], [-8.019, 0.0, -6.015], [-10.024, 1.418, -6.015], [-4.01, 0.0, -6.015], [-6.015, 1.418, -6.015], [-10.024, 2.835, -4.01], [0.0, 4.253, -4.01], [-6.015, 2.835, -4.01], [-8.019, 4.253, -4.01], [-2.005, 2.835, -4.01], [-4.01, 4.253, -4.01], [-8.019, 0.0, -2.005], [-10.024, 1.418, -2.005], [-4.01, 0.0, -2.005], [-6.015, 1.418, -2.005], [0.0, 0.0, -2.005], [-2.005, 1.418, -2.005], [-6.015, 2.835, 0.0], [-8.019, 4.253, 0.0], [-2.005, 2.835, 0.0], [-4.01, 4.253, 0.0], [-10.024, 2.835, 0.0], [-12.029, 4.253, 0.0], [-4.01, 0.0, 2.005], [-6.015, 1.418, 2.005], [0.0, 0.0, 2.005], [-2.005, 1.418, 2.005], [-8.019, 0.0, 2.005], [-10.024, 1.418, 2.005], [-2.005, 2.835, 4.01], [-4.01, 4.253, 4.01], [-10.024, 2.835, 4.01], [-12.029, 4.253, 4.01], [-6.015, 2.835, 4.01], [-8.019, 4.253, 4.01], [0.0, 0.0, 6.015], [-2.005, 1.418, 6.015], [-8.019, 0.0, 6.015], [-10.024, 1.418, 6.015], [-4.01, 0.0, 6.015], [-6.015, 1.418, 6.015], [-8.006, 4.259, 8.005], [-4.016, 4.254, 7.991], [-12.014, 4.251, 7.997], [-1.998, 2.866, 7.986], [-10.01, 2.839, 8.024], [-6.013, 2.836, 8.03], [-4.014, 5.704, 9.952], [-7.982, 5.691, 9.989], [-0.0, 5.675, 9.983], [-1.996, 1.421, 9.949], [-10.01, 1.4, 10.02], [-5.995, 1.477, 10.087], [-8.022, 4.297, 11.975], [-3.932, 4.332, 11.968], [0.002, 4.242, 11.967], [-9.995, 2.841, 11.998], [-2.023, 2.774, 11.979], [-6.002, 2.902, 12.166], [-3.011, 0.59, 13.613], [-8.474, 0.163, 14.027], [-11.944, 5.493, 14.313], [-5.912, 1.565, 14.54], [-10.299, 2.369, 14.622], [-1.196, 2.508, 14.644], [-5.068, 4.385, 14.81], [-2.314, 4.742, 16.197], [-9.073, 4.381, 16.555], [-8.473, 1.528, 16.664], [-3.464, 1.892, 16.384], [-11.828, 3.264, 17.344], [-6.075, 3.081, 17.44], [-11.684, 0.433, 17.26], [-5.858, 0.21, 17.386], [-8.815, 3.085, 19.397], [-2.758, 3.203, 18.951], [-8.978, 0.252, 19.336], [-2.71, 0.366, 18.804], [-11.768, 1.781, 20.036], [-5.682, 1.614, 20.13], [-11.778, 4.616, 20.207], [-5.933, 4.447, 20.09], [-8.836, 1.789, 22.16], [-2.902, 1.743, 21.683], [-8.514, 4.628, 22.034], [-2.69, 4.557, 21.561]]}}], "notes_on_the_results": {"notes": ["in cell 1 the two interfaces together are rich in the semiconductor's anions, as the search could choose among a face's endings and add atoms; a real contact with fewer to draw on could have another barrier", "the search could add or remove atoms at the chemical potentials given, as if from a reservoir, and the interface energy includes what that gained; had the two crystals been their only source, with pure elements left over, the same cells would give 0.74 J/m², or less if those elements reacted in turn", "the calculated gap is 0.2 to 0.4 eV narrower than the measured one"]}, "run_times": ["structure search with the learned potential PET-MAD, 3 runs (116 to 165 atoms): 533 to 739 s each on 16 vCPUs (AMD EPYC).", "r²SCAN relaxation in our DFT code, 3 runs (116 to 165 atoms): 200 to 937 s each on 16 vCPUs (AMD EPYC, Intel Xeon).", "r²SCAN single point in our DFT code (124 atoms): 984 s on 16 vCPUs (AMD EPYC).", "r²SCAN single point in our DFT code (165 atoms): 191 s on 60 vCPUs (Intel Xeon).", "r²SCAN single point in our DFT code (116 atoms): 277 s on 16 vCPUs (Intel Xeon)."]}